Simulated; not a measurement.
{"formula": "La5Y7", "space_group": "C2/m", "property": "magnetic moments under pressure", "method": {"name": "r²SCAN, from cells of slightly less and more volume with the shape and atoms relaxed, at 0 K", "program": "dft", "known_error": "In our tests of r²SCAN on three strongly magnetic metals, the net moment's fall with pressure was within 12% of the measured one in two of them, but three times too small in YFe₂, and in 29 crystals whose d ln m/d ln V was 1 or more, another meta-GGA found no magnetic order in half, and typically differed by a factor of two in the rest."}, "notes": ["The remaining notes are on the crystal's structure and ground state.", "r²SCAN can give a metal moments that are too large, or that the real one lacks, and can choose the wrong order."], "caution": "Some of these results are doubtful; see the notes after them.", "structure": {"cell": {"a": 19.257, "b": 3.707, "c": 13.507, "beta": 118.34}, "sites": [["La", "2a", 0, 0, 0], ["La", "4i", 0.1649, 0, 0.4963], ["La", "4i", 0.3058, 0, 0.2506], ["Y", "2d", 0, 0.5, 0.5], ["Y", "4i", 0.0263, 0, 0.7505], ["Y", "4i", 0.3341, 0, 0.0038], ["Y", "4i", 0.3628, 0, 0.7526]], "relaxed_in": "r²SCAN", "starting_structure": "a calculated one from the Alexandria database"}, "values": {"log_moment_slope_with_log_volume": null, "hydrostatic_bulk_modulus_GPa": 31.6}, "ground_state": {"method": "r²SCAN", "program": "dft", "energy_above_hull_meV_per_atom": 13, "magnetic_order": "antiferromagnetic"}, "notes_on_the_results": {"notes": ["With 2% less and more volume (steps of 0.02 in ln V), and the shape and atoms relaxed, in the same magnetic order, the pressure changes by +0.65 and −0.61 GPa, which is a bulk modulus of 31.6 GPa. Each 1% of volume changes a by 0.31%, b by 0.33% and c by 0.35%, and the angles too.", "The integral of the spin density's size, which is 0.47 μB per atom, changes by −3.76% when squeezed and by +6.67% when stretched. Those make no single slope, as where the spin state changes. The squeezed side alone gives a d ln m/d ln V of 1.88 and the stretched side 3.34, and neither counts as a result.", "Its elastic constants didn't settle whether the structure is mechanically stable, and these results are for it with its symmetry kept."]}, "run_times": {"this_property": ["r²SCAN relaxation in a fixed cell, 7 runs (12 atoms, 240 k-points, spin-polarised): from 6.0 min (3 steps) to 9.9 min (4 steps) on 16 vCPUs (AMD EPYC), summing to 53 min."]}}